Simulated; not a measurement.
{"formula": "CrPd6Zn5", "space_group": "Cmmm", "property": "plasma frequency and Fermi velocity", "method": {"name": "r²SCAN", "program": "The DFT code and BoltzTraP2 26.3.1", "known_error": "In our tests on 28 metals, its plasma frequencies missed the measured ones by 13% in the median and were mostly too high, most of all in the magnets Fe and FeSn, at 1.7 and 2.6 times the measured."}, "notes": ["BoltzTraP2 interpolated the bands from 1316 irreducible k-points. The sums over the Fermi surface are at 300 K, without spin–orbit coupling. The plasma frequency is Drude's, unscreened. All electrons are taken to have one mean free path λ, which isn't calculated. Correlations that make electrons heavier are left out.", "These are the figures of the magnetic order that is given, and can change much with that order.", "The remaining notes are on the crystal's structure and ground state.", "r²SCAN puts the magnetic metals Cr, Fe and Co too low in energy beside many of their compounds, so one that has been made can seem unstable, most of all where that element is among its competing phases.", "r²SCAN can give a metal moments that are too large, or that the real one lacks, and can choose the wrong order."], "structure": {"cell": {"a": 4.103, "b": 12.273, "c": 6.728}, "sites": [["Cr", "2a", 0, 0, 0], ["Pd", "4l", 0, 0.5, 0.2576], ["Pd", "8n", 0, 0.1687, 0.2533], ["Zn", "2d", 0, 0, 0.5], ["Zn", "4i", 0, 0.3363, 0], ["Zn", "4j", 0, 0.3346, 0.5]], "relaxed_in": "r²SCAN", "starting_structure": "a calculated one from the Alexandria database"}, "values": {"plasma_frequency_eV": 3.65, "rms_fermi_velocity_1e5_m_per_s": 5.28, "resistivity_times_mean_free_path_1e-16_ohm_m2": 21.6, "lowest_plasma_frequency_eV": 2.71, "highest_plasma_frequency_eV": 4.84, "resistivity_times_mean_free_path_along_best_axis_1e-16_ohm_m2": 13.4, "resistivity_times_mean_free_path_along_worst_axis_1e-16_ohm_m2": 36.2}, "ground_state": {"method": "r²SCAN", "program": "dft", "energy_above_hull_meV_per_atom": 11, "magnetic_order": "antiferromagnetic"}, "notes_on_the_results": {"notes": ["The plasma frequency is 4.84 eV along c, 3.05 along b and 2.71 along a, with a root mean square of 3.65. On their own k-mesh, these sums have 0.26 states per eV and atom at the Fermi level.", "The resistivity times λ is 13.4 × 10⁻¹⁶ Ω m² along c, 27.2 along b and 36.2 along a, with a harmonic mean of 21.6."]}, "run_times": {"this_property": ["r²SCAN single point with band energies, 15 runs (24 atoms, 240 k-points, spin-polarised): from 95 s (bands at 77 k-points) to 3.1 min (bands at 263 k-points) on 16 vCPUs (AMD EPYC), summing to 36 min.", "BoltzTraP2, band interpolation and Boltzmann transport, 4 runs (24 atoms, 22 bands): from 6 s (77 irreducible k-points) to 15 s (1,316 irreducible k-points) on 4 vCPUs (Intel Xeon), summing to 41 s.", "Together these used 9.8 vCPU-hours."]}}